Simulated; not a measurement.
{"step": "Al(CH3)2Cl* → Al(CH3)2* + Cl*", "face": "Cu(111)", "about": "Part of a network of reactions for the thermal atomic layer deposition of Cu on itself. The slab was cut from the crystal at rev-vdW-DF2's lattice (a = 3.608 Å), and is 6.2 Å thick, with its lowest 50% of atoms held. In rev-vdW-DF2's tests of this slab with Cl, CO and an adatom, a finer k-mesh than the energies' moved an energy of adsorption by up to 0.02 eV (1.4%), a wider cell (where the site was the same) by 0.03 eV (2.2%), and more held layers by 0.04 eV (3.0%), where the percentages are of those energies' mean size.", "method": "Plane-wave PAW DFT in our DFT code. rev-vdW-DF2 made the structures and vibrations, from starts that learned potentials proposed, and r²SCAN+rVV10, optB88-vdW and RPBE are single points on those structures. optB88-vdW is close kin to rev-vdW-DF2, so their agreement shows little, and RPBE has no dispersion, so it binds large fragments too weakly. A star marks what is adsorbed. Each fragment is alone in its cell on a clean face, where a film that grows is crowded and rough. Energies are electronic, with no zero-point energy unless they say so. The slab is Cu64, with its lowest 32 atoms held, in a cell of 0.90 nm² by 22.5 Å, with a dipole correction. Its k-mesh is 2×2 shifted for structures and 4×4 shifted for energies, which are extrapolated from a Gaussian smearing of 0.2 eV. Each energy had a search for lower electronic states. rev-vdW-DF2's also tested for a magnet, and the other methods have spin only where it found one. Wavenumbers are with the slab held still, so by the reduced mass the stretch of a bond to one of its atoms is too low, by up to about half where that atom is much the lighter. Reactants and products are each at their lowest found, and apart, from runs that aren't among those timed here. For a metal complex that any cycle doses, a whole silane, H2, O2, O3 and N2O, that is only among the forms in which it lands from the gas. Free molecules and solids were relaxed in rev-vdW-DF2 too, in cells and meshes of their own, and each method has one cutoff for them and the slab. Atoms count as bonded within 1.22 times the sum of their covalent radii plus 0.1 Å, and hollows of different stacking aren't told apart.", "search": "The learned potential PET-MAD began 18 scans and 40 guesses with the bonds half made, and refined the lowest, which it also tried at 24 other places. Another learned potential climbed from 32 copies of the lowest tops. DFT tried 4 of the lowest paths, and a lower one may exist. Moves between sites and conformers are taken to be faster than the step. One calculator jumped between all these structures, which is the likely cause of any warning on its trajectory's energy.", "known_errors": ["Against 15 barriers of small molecules on Ru, Rh, Ir and NiAl, derived from measurements (three are those of functionals that match molecular beams, one of them RPBE), the mean absolute error was 0.41 eV (46% of the mean size) in rev-vdW-DF2, 0.50 (55%) in r²SCAN+rVV10, 0.35 (39%) in optB88-vdW and 0.16 (18%) in RPBE. On average rev-vdW-DF2 put the 7 from the gas 0.56 eV (77%) too low, the 5 splittings on the surface 0.29 eV (31%) too low and the 3 recombinations 0.28 eV (22%) too high. In rev-vdW-DF2, 29 differences between them of over 0.2 eV (0.87 on average) were 58% off, and 86% had the right sign. So rev-vdW-DF2 missed our pass mark (0.2 eV and 25%, with differences under 50% off and 85% right in sign). RPBE met it. Trends between faces are barely tested. No measured case had a halogen, a precursor or a large ligand, or was on Mo or a silicide.", "In all 26 whole reactions that were checked against tabulated enthalpies (of metal halides, carbonyls and RuO₄), all four methods put the way from the gaseous precursor to the film too far uphill, by a mean 1.6 to 1.9 eV a molecule (47% to 57% of the mean size). Their spread doesn't show this error, and how it's shared among the steps is unknown.", "A random 162 steps were searched again on PET-MAD alone, about three times as hard and from another seed. In rev-vdW-DF2 its top was over 0.1 eV lower (about 14% of a typical barrier) in 24, and that much higher in 11. Only 10 of the lower ones were converged saddles that lead to the products, and those were at most 0.5 eV lower.", "As a test of the program alone, VASP made r²SCAN+rVV10 single points on the same structures for 1099 steps of smaller fragments without spin. Its barriers differed from our DFT code's by a mean 0.004 eV (0.6% of their mean size), and by at most 0.03."], "outcome": "The top is a saddle that was converged on DFT's forces, with a negative curvature along its mode. DFT relaxations from its two sides gave the structures before and after it. Those could stop at 0.05 eV/Å, so either may be a shelf and no true minimum.", "top_above_the_reactants_eV": {"rev-vdW-DF2": 0.28, "r²SCAN+rVV10": 0.25, "optB88-vdW": 0.31, "RPBE": 0.27, "range": "0.06 eV, 22% of their mean size (0.06 eV without RPBE)"}, "top_above_the_free_molecule_eV": {"rev-vdW-DF2": -0.74, "r²SCAN+rVV10": -1.12, "optB88-vdW": -0.77, "RPBE": 0.27, "range": "1.39 eV, 192% of their mean size (0.38 eV without RPBE)", "signs": "differ, but only by RPBE's"}, "reaction_energy_eV": {"rev-vdW-DF2": 0.23, "r²SCAN+rVV10": 0.16, "optB88-vdW": 0.29, "RPBE": 0.23, "range": "0.13 eV, 57% of their mean size (0.13 eV without RPBE)", "signs": "agree"}, "rates": {"about": "By transition-state theory, at kT/h over the highest in free energy of the top and the two sides, with no tunnelling, diffusion or count of equivalent paths. Where two fragments meet, a constant is per site, and is to be multiplied by both coverages. The adsorbate's atoms vibrate harmonically on a rigid slab, with imaginary modes and those under 50 cm⁻¹ raised to that, which understates the entropy of what is loosely bound.", "°C": [200, 300, 400], "forward": {"rev-vdW-DF2_zero_point_change_to_the_top_eV": -0.03, "rev-vdW-DF2_prefactor_over_the_top_at_300_°C_per_s": "2.8e+13", "log10_rate_constant_per_s": {"rev-vdW-DF2": [10.7, 11.2, 11.6], "r²SCAN+rVV10": [11.1, 11.5, 11.8], "optB88-vdW": [10.4, 10.9, 11.3], "RPBE": [10.8, 11.3, 11.7], "range": [0.7, 0.6, 0.5], "range_without_RPBE": [0.7, 0.6, 0.5]}}, "backward": {"rev-vdW-DF2_zero_point_change_to_the_top_eV": 0.0, "rev-vdW-DF2_prefactor_over_the_top_at_300_°C_per_s": "3.0e+12", "log10_rate_constant_per_s": {"rev-vdW-DF2": [12.0, 12.1, 12.2], "r²SCAN+rVV10": [11.5, 11.7, 11.8], "optB88-vdW": [12.2, 12.3, 12.3], "RPBE": [12.1, 12.1, 12.2], "range": [0.7, 0.6, 0.5], "range_without_RPBE": [0.7, 0.6, 0.5]}}, "from_the_gas": {"about": "Of an ideal gas that is trapped at every collision, and then either leaves or takes this step, on 15 sites a nm².", "collisions_per_site_and_s_at_10_Pa": [8400.0, 7600.0, 7000.0], "log10_chance_per_collision": {"rev-vdW-DF2": [0.0, 0.0, 0.0], "r²SCAN+rVV10": [0.0, 0.0, 0.0], "optB88-vdW": [0.0, 0.0, 0.0], "RPBE": [-6.9, -6.2, -5.7], "range": [6.9, 6.2, 5.7], "range_without_RPBE": [0.0, 0.0, 0.0]}}}, "in_rev-vdW-DF2": {"apart": {"Al(CH3)2Cl*": "Al to 3 Cu; Cl to 1 Cu", "Al(CH3)2*": "Al to 3 Cu", "Cl*": "Cl to 3 Cu"}, "along_the_path": {"before": {"eV_against_the_top_on_the_structures_mesh": -0.3, "parting_Al1–Cl10_Å": 2.28, "bonded": "Al to 3 Cu; Cl to 1 Cu"}, "top": {"eV_against_the_top_on_the_structures_mesh": 0.0, "parting_Al1–Cl10_Å": 3.91, "bonded": "Al to 3 Cu; Cl to 2 Cu"}, "after": {"eV_against_the_top_on_the_structures_mesh": -0.06, "parting_Al1–Cl10_Å": 4.61, "bonded": "Al to 3 Cu; Cl to 3 Cu"}}, "at_the_top": {"bonds_to_the_slab_Å": {"Al1–Cu(s)": [2.58, 2.59, 2.69], "Cl10–Cu(s)": [2.34, 2.34]}, "own_bonds_Å": {"Al1–C2": 1.98, "Al1–C6": 1.98}, "bader_charge_e": -0.02, "bader_charges_e": {"Al1": 1.9, "C2": -0.71, "C6": -0.71, "Cl10": -0.53}, "work_function_eV": {"clean": 5.02, "with_it": 4.93}, "d_band_centre_of_the_bonded_atoms_when_clean_eV": -2.44, "largest_move_of_a_slab_atom_Å": 0.07, "wavenumbers_cm-1": "54i 43i 7i 15 36 55 88 116 130 138 204 214 550 554 568 611 641 717 1146 1156 1370 1378 1385 1399 2911 2912 2983 2985 3012 3013", "structure_Å": "Al1 0.00 0.00 2.18; C2 0.89 1.41 3.24; H3 1.78 0.97 3.71; H4 1.21 2.31 2.69; H5 0.21 1.73 4.05; C6 -0.80 -1.46 3.25; H7 -1.37 -2.21 2.69; H8 -1.46 -1.01 4.01; H9 0.02 -1.97 3.78; Cl10 3.38 -1.94 1.99; Cu(s) -1.14 -0.79 0.01; Cu(s) 1.36 -0.77 -0.01; Cu(s) 0.12 1.40 0.01; Cu(s) 2.66 -3.05 0.06; Cu(s) 3.98 -0.76 0.06"}}, "run_times": ["a search for a fragment's poses with the learned potential PET-MAD (74 atoms): 824 s on 16 vCPUs (AMD EPYC).", "a search for a step's saddles with the learned potential PET-MAD (74 atoms): 489 s on 16 vCPUs (AMD EPYC).", "rev-vdW-DF2 search for a saddle and its ends in our DFT code, with the learned potential PET-MAD choosing the steps (74 atoms): 863 s on 16 vCPUs (AMD EPYC).", "rev-vdW-DF2 relaxation of a slab in our DFT code (64 atoms): 33 s on 16 vCPUs (AMD EPYC).", "rev-vdW-DF2 single point on a slab in our DFT code, with a search for lower electronic states, 3 runs (64 to 74 atoms): 61 to 637 s each on 16 vCPUs (AMD EPYC, Intel Xeon).", "r²SCAN+rVV10 single point on a slab in our DFT code, with a search for lower electronic states, 2 runs (64 to 74 atoms): 156 to 252 s each on 16 vCPUs (AMD EPYC, Intel Xeon).", "optB88-vdW single point on a slab in our DFT code, with a search for lower electronic states, 2 runs (64 to 74 atoms): 51 to 337 s each on 16 vCPUs (AMD EPYC, Intel Xeon).", "RPBE single point on a slab in our DFT code, with a search for lower electronic states, 2 runs (64 to 74 atoms): 42 to 109 s each on 16 vCPUs (AMD EPYC, Intel Xeon).", "searches for saddles and their ends with a learned potential, and not DFT (74 atoms): 16 s on one shared H100.", "rev-vdW-DF2 force constants of an adsorbate by finite differences in our DFT code, 2 runs (74 atoms): 451 to 774 s each on 16 vCPUs (AMD EPYC, Intel Xeon)."]}